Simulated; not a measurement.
{"formula": "Mg2SiS4", "space_group": "Pnma", "property": "surface energy and band edges", "of": {"face": "(1 0 0)", "termination": "Mg, with 2 S at 0.83 Å beneath it as cut"}, "method": {"name": "r²SCAN on a slab, with HSE06 for the band edges that are marked so", "program": "dft", "known_error": "In our tests on ten faces, ionisation energies were on average 0.4 eV off in HSE06 and 0.8 in r²SCAN, and up to 1.1 and 1.7 too low (MgO), and seven faces' affinities 0.3 and 0.4 eV off on average, and up to 0.9 and 1.2; the surface energy is untested."}, "notes": ["The band edges are the crystal's own, and leave out the face's states in the gap.", "The cut breaks 13.6 Mg–S (2.63 Å) bonds per nm², for the two new faces together.", "The slab is bare and stoichiometric. A learned potential (PET-OMat) chose its cut and starting positions, from which r²SCAN relaxed it, with its middle held. A reconstruction may have been missed.", "The remaining notes are on the crystal's structure and ground state.", "The gap in r²SCAN is typically 20 to 30% too narrow, by our tests."], "caution": "Some of these results are doubtful; see the notes after them.", "values": {"surface_energy_J_per_m2": 0.47, "ionisation_energy_eV": 7.16, "electron_affinity_eV": 3.71, "ionisation_energy_hse06_eV": 7.57, "electron_affinity_hse06_eV": 3.55, "gap_at_face_eV": 3.04, "filled_surface_states_above_valence_top_eV": 0.42, "tensile_surface_stress_averaged_over_directions_N_per_m": -1.4, "outer_atoms_move_out_from_slab_middle_A": {"Mg": -1.46}}, "structure": {"cell": {"a": 12.722, "b": 7.434, "c": 5.926}, "sites": [["Mg", "4a", 0, 0, 0], ["Mg", "4c", 0.2312, 0.25, 0.4927], ["Si", "4c", 0.4105, 0.25, 0.9059], ["S", "4c", 0.065, 0.25, 0.739], ["S", "4c", 0.4078, 0.25, 0.2611], ["S", "8d", 0.1661, 0.5242, 0.2533]], "relaxed_in": "r²SCAN", "starting_structure": "a calculated one from the Materials Project", "slab": {"atoms": 56, "thickness_A": 25.4, "surface_cell": {"a": 5.93, "b": 7.43, "gamma": 90.0}}}, "ground_state": {"method": "r²SCAN", "program": "dft", "energy_above_hull_meV_per_atom": 0, "magnetic_order": "none"}, "notes_on_the_results": {"notes": ["Relaxing moves Mg atoms by up to 1.6 Å, so the values are of a face that has rearranged, and may no longer end as it was cut."]}, "run_times": {"this_property": ["The learned potential PET-OMat, first guess at the structure, which DFT may not use (28 atoms): 11 s on 4 vCPUs (AMD EPYC).", "The learned potential PET-OMat, screening and relaxations of candidate slabs, 3 runs (at most 128 atoms): from 95 s (1 face) to 12 min (13 faces) on 16 vCPUs (AMD EPYC), summing to 19 min.", "r²SCAN relaxation in a fixed cell, 3 runs (cell with vacuum, 5 steps): from 25 s (28 atoms, 9 k-points) to 81 s (112 atoms, 4 k-points) on 16 vCPUs (AMD EPYC), summing to 2.5 min.", "r²SCAN single point, 4 runs (28 atoms): from 16 s (24 k-points) to 31 s (12 k-points, cell with vacuum) on 4 vCPUs (AMD EPYC), summing to 85 s.", "r²SCAN single point, 2 runs (cell with vacuum): 52 s (84 atoms, 6 k-points) and 72 s (112 atoms, 4 k-points) on 16 vCPUs (AMD EPYC).", "r²SCAN relaxation in a fixed cell, 3 runs (cell with vacuum): from 25 s (56 atoms, 9 k-points, 6 steps) to 2.0 min (168 atoms, 4 k-points, 5 steps) on 16 vCPUs (AMD EPYC), summing to 3.5 min.", "r²SCAN single point, 5 runs (cell with vacuum): from 19 s (84 atoms, 2 k-points) to 85 s (168 atoms, 4 k-points) on 16 vCPUs (AMD EPYC), summing to 3.5 min.", "r²SCAN single point (28 atoms, 6 k-points, cell with vacuum): 18 s on 4 vCPUs (AMD EPYC).", "r²SCAN single point with band energies, 3 runs (cell with vacuum): from 63 s (56 atoms, 12 k-points, bands at 22 k-points) to 4.9 min (168 atoms, 4 k-points, bands at 14 k-points) on 16 vCPUs (AMD EPYC), summing to 9.9 min.", "HSE06 single point (28 atoms, 18 k-points): 30 s on 32 vCPUs (AMD EPYC).", "r²SCAN single point with band energies (28 atoms, 18 k-points, bands at 1 k-point): 12 s on 4 vCPUs (AMD EPYC).", "HSE06 single point, 3 runs (cell with vacuum): from 40 s (28 atoms, 6 k-points) to 2.0 min (84 atoms, 2 k-points) on 16 vCPUs (AMD EPYC), summing to 4.4 min.", "Together these used 12 vCPU-hours.", "These runs were for 3 cuts of its faces together."]}}